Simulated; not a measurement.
{"formula": "Nb4GaB2P", "space_group": "P-6m2", "property": "orbital make-up of the electronic states", "method": {"name": "r²SCAN, with Löwdin's projections of the states", "program": "our DFT code", "known_error": "In our tests on 61 crystals, our DFT code and VASP agreed within 0.05 eV on a centre and 1 point on a share nine times in ten, but another choice of orbitals often changes a share by 10 to 60% of itself, and typically moves a centre by 0.1 eV, or by 0.3 for an early metal's d and 0.7 for a metal's p."}, "notes": ["Our DFT code projects the states on free atoms' orbitals, made orthogonal by Löwdin's method, and our own script averages over energy, so counts and shares are approximate.", "A shell's centre is the mean energy of the middle 80% of its filled states, over all its element's atoms, and its marks are the means around their 10% and 90% points. Its count includes its share of the bonds, so a formally empty shell has one too.", "Energies are from the Fermi level, and states are counted down to −17 eV. A shell may have gaps between its marks, so its centre is a mean and needn't be a level. Weight in a distant band can pull a mark far out, and the centre too.", "Densities of states are of both spins, and are converged to about 5%, except beside narrow peaks and in dips. Those at the Fermi level are averaged over about 0.1 eV, so beside a steep edge they take in its tail.", "The rest of the states lies in shells that aren't named, such as most elements' outer s, or in no orbital, as between the atoms. Most metals' empty p shells aren't projected on, so their neighbours' counts and shares take in part of that weight."], "values": {"filled_shells": {"Nb 4d": {"electrons_per_atom": 4.1, "centre_eV": -2.81, "lower_mark_eV": -6.5, "upper_mark_eV": -0.8}, "Ga 4s": {"electrons_per_atom": 1.2, "centre_eV": -5.99, "lower_mark_eV": -8.1, "upper_mark_eV": -3.1}, "Ga 4p": {"electrons_per_atom": 2.0, "centre_eV": -2.33, "lower_mark_eV": -6.5, "upper_mark_eV": -0.9}, "B 2p": {"electrons_per_atom": 2.4, "centre_eV": -2.89, "lower_mark_eV": -4.7, "upper_mark_eV": -1.6}, "P 3p": {"electrons_per_atom": 3.5, "centre_eV": -3.89, "lower_mark_eV": -5.9, "upper_mark_eV": -1.5}}, "states_at_the_fermi_level_per_eV_per_atom": 0.2, "mean_states_per_eV_per_atom_in_ranges_from_the_fermi_level": {"−1.5 to 0 eV": 0.47, "−0.3 to 0 eV": 0.17, "0 to 0.3 eV": 0.28, "0 to 1.5 eV": 0.37}, "shares_at_the_fermi_level_percent": {"Nb 4d": 91, "Ga 4p": 3, "P 3p": 2, "B 2p": 2, "the rest": 2}, "states_at_the_fermi_level_per_eV_per_atom_of_its_element": {"Nb 4d": 0.37, "Ga 4s": 0.002, "Ga 4p": 0.057, "B 2p": 0.015, "P 3p": 0.033}}, "structure": {"cell": {"a": 3.289, "c": 12.527}, "sites": [["Nb", "2g", 0, 0, 0.3647], ["Nb", "2h", "1/3", "2/3", 0.1662], ["Ga", "1a", 0, 0, 0], ["B", "2i", "2/3", "1/3", 0.2619], ["P", "1d", "1/3", "2/3", 0.5]], "relaxed_in": "r²SCAN", "starting_structure": "a calculated one from the Open Quantum Materials Database"}, "ground_state": {"method": "r²SCAN", "program": "our DFT code", "energy_above_hull_meV_per_atom": 73, "magnetic_order": "none"}, "notes_on_the_results": {"notes": ["Within 1.5 eV of the Fermi level the density of states, per eV and atom and averaged over about 0.1 eV, is highest (0.77) at −1.10 eV. Within 1.5 eV of the Fermi level it is lowest (0.15) at −0.15 eV."]}, "run_times": {"this_property": ["Our DFT code, r²SCAN single point with density of states (8 atoms, 432 k-points, 3,174-point k-mesh for the density of states): 65 s on 4 vCPUs (Intel Xeon)."]}}